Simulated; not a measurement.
{"formula": "La8RhAg2", "space_group": "C2/m", "property": "optical response and colour of a metal", "method": {"name": "r²SCAN", "program": "dft", "known_error": "In our tests on 21 metals, its reflectance near 633 nm missed the measured one by 4 percentage points in the median, but by 19 to 28 in copper, TiN and AuAl₂, and in an earlier test by 38 in VN."}, "notes": ["The spectrum is that of independent particles, without local fields or spin–orbit coupling. The free electrons' damping isn't calculated, but taken as 0.1 eV. The transitions between bands are smeared by 0.1 eV, and their lifetimes, which would smooth peaks and dips, are left out.", "A reflectance is a flat surface's at normal incidence, and the colour is that of its mirror reflection in daylight. They and ε are means over polarisations. The film is free-standing and has that mean ε, and the sunlight is AM1.5G. The sphere is far smaller than the wavelength, and a value for a range is a mean over photon energy.", "r²SCAN misplaces the f levels of La, so the transitions from or to them are unreliable.", "The lowest plasmon is taken as the first energy at which ε₁ rises through zero with an ε₂ under 2, or under 5 if that zero is sharp. The strongest peak of energy loss can lie far higher. Over 8 eV ε₁ often grazes zero, so the plasmon can be many eV wide, and another zero could have counted. Its energy hasn't been tested against measurement."], "structure": {"cell": {"a": 19.158, "b": 5.435, "c": 6.996, "beta": 111.04}, "sites": [["La", "4i", 0.0885, 0, 0.4439], ["La", "4i", 0.1654, 0, 0.0086], ["La", "4i", 0.2956, 0, 0.6665], ["La", "4i", 0.4797, 0, 0.195], ["Rh", "2a", 0, 0, 0], ["Ag", "4i", 0.333, 0, 0.27]], "relaxed_in": "r²SCAN", "starting_structure": "a calculated one from the Alexandria database"}, "values": {"unscreened_plasma_energy_of_free_electrons_eV": 2.23, "least_unscreened_plasma_energy_over_polarisations_eV": 1.99, "polarisation_of_plasmon_and_onset": "in the direction in which the crystal conducts best", "lowest_plasmon_eV": 11.05, "interband_onset_eV": null, "reflectance_percent": {"450 nm": 57, "550 nm": 64, "633 nm": 66, "650 nm": 67}, "permittivity_at_633_nm": {"ε1": -11, "ε2": 21}, "interband_ε2": {"0.5 eV": 88, "0.75 eV": 64, "1 eV": 49, "1.25 eV": 41, "1.5 eV": 35, "2 eV": 20, "3 eV": 10, "5 eV": 4.5}, "plasmonic_quality_−ε1/ε2_at_633_nm": 0.52, "colour_CIELAB": {"L*": 84, "a*": 0, "b*": 5, "C*": 5}, "sunlight_absorbed_by_an_opaque_piece_percent": 35, "daylight_through_a_10_nm_film_percent": 24, "width_of_hyperbolic_range_eV": 0.0, "absorption_of_a_small_sphere_in_water_um2_per_um3": {"400 to 700 nm": 18, "700 to 1350 nm": 3.8}, "mean_interband_ε2_from_800_to_2500_nm": 53}, "ground_state": {"method": "r²SCAN", "program": "dft", "energy_above_hull_meV_per_atom": 41, "magnetic_order": "none"}, "notes_on_the_results": {"notes": ["The free electrons' plasma energy is 2.23 eV (2.5 at 16° from c, 2.2 along b and 2.0 at 37° from a). The plasmon is given for light polarised in the direction in which the crystal conducts best. With the transitions between bands, the lowest plasmon lies at 11.05 eV, where that polarisation's ε₁ rises through zero and ε₂, with the free electrons' part, is 0.63.", "For light polarised in the direction in which the crystal conducts best, the ε₂ of the transitions between bands is already over 1 at 0.3 eV, the lowest energy that is looked at, so no onset is given. A clear window, in which it stays under 1 just above the plasmon, is looked for only where the plasmon lies under 5 eV.", "At 633 nm, depending on the polarisation, the reflectance runs from 64 to 69%, a contrast of 5 points.", "The absorption of a small sphere of it in water has no strong, clear peak between 0.5 and 5 eV, but rises to 116 μm² per μm³ by 5 eV. The sphere's plasmon needs ε₁ near −3.5 and a small ε₂.", "From 0.3 eV, the lowest energy that is looked at, to 1.33 eV, ε₁ is negative for one polarisation and positive for another. But to count as hyperbolic it has to be larger in size than ε₂ in both, and no such range is 0.05 eV wide. Within that stretch it comes nearest at 0.40 eV, where ε is −25 + 118i at 5° from c and 23 + 113i nearly perpendicular to the bc plane."]}, "run_times": {"this_property": ["r²SCAN single point with independent-particle optics (11 atoms, 200 k-points, 100-point k-mesh for the optics, 266 bands, k·p interpolation between the k-points): 92 s on 16 vCPUs (Intel Xeon)."]}}